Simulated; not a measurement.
{"formula": "CaAg4Cl6", "space_group": "Cm", "property": "spin–orbit splittings at the band edges", "method": {"name": "r²SCAN with spin–orbit coupling", "program": "dft", "known_error": "In our tests on 11 semiconductors with no atom heavier than tellurium, r²SCAN's split-off energies were typically 5% under the measured ones (in Carrier and Wei, arXiv:cond-mat/0403409), while its gaps are usually too narrow, and its spin splittings have had only one test against measurement (Sakano et al., arXiv:1205.3005)."}, "notes": ["The bands, and so the gap, were made self-consistent with spin–orbit coupling, with no atom moved.", "Coordinates of k are in the reciprocal axes of the conventional cell.", "The remaining notes are on the crystal's structure and ground state.", "r²SCAN+rVV10 puts Cu's and Ag's filled d levels too high, so such a compound's gap is typically 1 to 2 eV too narrow, and can close."], "caution": "The crystal's structure or ground state is in some doubt; see the notes after the results.", "values": {"r²SCAN_gap_without_the_coupling_eV": 2.24, "r²SCAN_gap_with_the_coupling_eV": 2.2, "valence_top_at": "near k = (0, 0.17, 0)", "conduction_bottom_at": "Γ", "valence_spin_splitting_meV": 36, "valence_spin_splitting_coefficient_α_eV_Å": 0.13, "conduction_spin_splitting_meV": 0, "conduction_spin_splitting_coefficient_α_eV_Å": "under 0.05"}, "structure": {"cell": {"a": 7.183, "b": 7.105, "c": 9.946, "beta": 99.07}, "sites": [["Ag", "2a", 0, 0, 0], ["Ag", "2a", 0.5053, 0, -0.0077], ["Ag", "4b", -0.0594, 0.2752, 0.6645], ["Ca", "2a", 0.8038, 0, 0.3342], ["Cl", "2a", 0.2335, 0, 0.7912], ["Cl", "2a", 0.7517, 0, 0.7721], ["Cl", "4b", 0.0828, 0.2453, 0.446], ["Cl", "4b", 0.2602, 0.2554, 0.1158]], "relaxed_in": "r²SCAN+rVV10", "starting_structure": "a calculated one from the Alexandria database"}, "ground_state": {"method": "r²SCAN+rVV10", "program": "dft", "energy_above_hull_meV_per_atom": 71, "magnetic_order": "none"}, "notes_on_the_results": {"notes": ["Without the coupling, neither edge is a threefold level that lies clear of the other bands, so no split-off energy is given.", "Spins at the valence edge: the band's two branches lie 36 meV apart. The edge lies 0.147 Å⁻¹ from Γ, where time reversal makes them meet, and 11 meV higher than the band there. Near Γ they part by 2αk, with a linear coefficient α of 0.13 eV Å along [0 1 0] and next to nothing across it. The spins keep mostly to one axis, roughly along [1 0 0]. Their component along it makes up 93% of their squared length, with each direction of k weighted by its splitting squared. Rashba's pattern makes up 73% of the spins' squared length, with the same weights.", "Spins at the conduction edge: the band's two branches lie within 1 meV of each other. Near Γ they have no splitting that is linear in k, or one with a coefficient under 0.05 eV Å. The fit gives about 0.010, which is too small to be resolved here.", "The remaining notes are on the crystal's structure and ground state.", "The crystal's relaxation moved far from the starting structure."]}, "run_times": {"this_property": ["r²SCAN single point, 2 runs (11 atoms): 16 s (48 k-points) and 35 s (180 k-points) on 4 vCPUs (Intel Xeon).", "r²SCAN single point with band energies (11 atoms, 48 k-points, bands at 87 k-points): 19 s on 16 vCPUs (Intel Xeon).", "r²SCAN single point with band energies (11 atoms, 48 k-points, bands at 5 k-points): 11 s on 4 vCPUs (Intel Xeon).", "r²SCAN+SOC single point with band energies (11 atoms, 48 k-points, with a search for the band edges over many further k-points): 81 s on 16 vCPUs (Intel Xeon).", "Together these used 31 vCPU-minutes."]}}